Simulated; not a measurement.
{"formula": "CaAu2ZnGa", "space_group": "I-4m2", "property": "optical response and colour of a metal", "method": {"name": "r²SCAN", "program": "dft", "known_error": "In our tests on 21 metals, its reflectance near 633 nm missed the measured one by 4 percentage points in the median, but by 19 to 28 in copper, TiN and AuAl₂, and in an earlier test by 38 in VN."}, "notes": ["The spectrum is that of independent particles, without local fields or spin–orbit coupling. The free electrons' damping isn't calculated, but taken as 0.1 eV. The transitions between bands are smeared by 0.1 eV, and their lifetimes, which would smooth peaks and dips, are left out.", "A reflectance is a flat surface's at normal incidence, and the colour is that of its mirror reflection in daylight. They and ε are means over polarisations. The film is free-standing and has that mean ε, and the sunlight is AM1.5G. The sphere is far smaller than the wavelength, and a value for a range is a mean over photon energy.", "r²SCAN puts the filled d bands of Au too high, so any transitions from them begin too low, in a true metal by some tenths of an eV.", "The lowest plasmon is taken as the first energy at which ε₁ rises through zero with an ε₂ under 2, or under 5 if that zero is sharp. The strongest peak of energy loss can lie far higher. Over 8 eV ε₁ often grazes zero, so the plasmon can be many eV wide, and another zero could have counted. Its energy hasn't been tested against measurement."], "structure": {"cell": {"a": 4.122, "c": 11.877}, "sites": [["Ca", "2a", 0, 0, 0], ["Au", "4e", 0, 0, 0.3849], ["Zn", "2c", 0, 0.5, 0.25], ["Ga", "2d", 0, 0.5, 0.75]], "relaxed_in": "r²SCAN", "starting_structure": "a calculated one from the Alexandria database"}, "values": {"unscreened_plasma_energy_of_free_electrons_eV": 6.33, "least_unscreened_plasma_energy_over_polarisations_eV": 5.5, "polarisation_of_plasmon_and_onset": "across c", "lowest_plasmon_eV": 11.1, "interband_onset_eV": null, "reflectance_percent": {"450 nm": 70, "550 nm": 74, "633 nm": 77, "650 nm": 76}, "permittivity_at_633_nm": {"ε1": -19, "ε2": 16}, "interband_ε2": {"0.5 eV": 77, "0.75 eV": 38, "1 eV": 39, "1.25 eV": 24, "1.5 eV": 18, "2 eV": 14, "3 eV": 4.6, "5 eV": 5.8}, "plasmonic_quality_−ε1/ε2_at_633_nm": 1.2, "colour_CIELAB": {"L*": 89, "a*": 1, "b*": 5, "C*": 5}, "sunlight_absorbed_by_an_opaque_piece_percent": 25, "daylight_through_a_10_nm_film_percent": 31, "width_of_hyperbolic_range_eV": 0.0, "absorption_of_a_small_sphere_in_water_um2_per_um3": {"400 to 700 nm": 26, "700 to 1350 nm": 3.8}, "mean_interband_ε2_from_800_to_2500_nm": 34}, "ground_state": {"method": "r²SCAN", "program": "dft", "energy_above_hull_meV_per_atom": 15, "magnetic_order": "none"}, "notes_on_the_results": {"notes": ["The free electrons' plasma energy is 6.33 eV (6.7 across c and 5.5 along c). The plasmon is given for light polarised across c, where the crystal conducts best. That polarisation's ε₁ first rises through zero at 4.26 eV, but with an ε₂ of 4.5 that is too damped to count as a plasmon. With such a loss a zero counts only if its width is under a fifth of its energy, and this one's width is more than that energy. The lowest zero that is sharp, or has little loss, is the plasmon at 11.10 eV. By axis, the lowest plasmons are: none under 8 eV (a zero at 4.26 eV is too damped) across c and 7.75 eV along c.", "Up to 8 eV, the mean ε₂ of the transitions between bands has a local peak of 6.2 at 4.6 eV. For light polarised across c, the ε₂ of the transitions between bands is already over 1 at 0.3 eV, the lowest energy that is looked at, so no onset is given. A clear window, in which it stays under 1 just above the plasmon, is looked for only where the plasmon lies under 5 eV.", "Between 0.5 and 5 eV, a small sphere of it in water absorbs with its most prominent peak at 3.76 eV, where its cross-section for each volume is 74 μm² per μm³ and ε is −2.0 + 4.4i for the polarisation that absorbs most. The sphere's plasmon needs ε₁ near −3.5 and a small ε₂.", "From 4.26 eV to 4.66 eV, ε₁ is negative for one polarisation and positive for another, and that is the widest of several such stretches. But to count as hyperbolic it has to be larger in size than ε₂ in both, and no such range is 0.05 eV wide. Within that stretch it comes nearest at 4.52 eV, where ε is 0.17 + 5.2i across c and −2.3 + 8.1i along c."]}, "run_times": {"this_property": ["r²SCAN single point with independent-particle optics (5 atoms, 576 k-points, 35 empty bands, k·p interpolation between the k-points): 5.7 min on 4 vCPUs (AMD EPYC)."]}}